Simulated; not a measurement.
{"formula": "Rb5Li6B11O22", "space_group": "C2", "property": "elastic stiffness", "method": {"name": "r²SCAN, from the stresses under strains of about 1% with the atoms relaxed, at 0 K", "program": "dft", "known_error": "In our tests of r²SCAN on semiconductors and insulators without moments, the bulk modulus was typically 6% from the measured one (167 crystals), and the shear modulus 4%, mostly too high (57)."}, "notes": ["The constants are the independent ones, in Voigt's notation, with x along a and y in the plane of a and b.", "The first three moduli are a polycrystal's, as Hill's means of Reuss's and Voigt's bounds, and they give the sound speeds and the Debye temperature. The hydrostatic bulk modulus is a single crystal's, in the limit of zero pressure. The minimum conductivity is Cahill's estimate of what vibrations alone would carry in the same solid fully disordered, at high temperature, and isn't the crystal's.", "An elastically stable crystal can still have unstable vibrations.", "The remaining notes are on the crystal's structure and ground state.", "The gap in r²SCAN is typically 20 to 30% too narrow, by our tests."], "values": {"bulk_modulus_GPa": 49.5, "shear_modulus_GPa": 23.9, "young_modulus_GPa": 61.7, "poisson_ratio": 0.29, "elastically_stable": true, "elastic_constants_GPa": {"C11": 85.9, "C12": 42.9, "C13": 26.7, "C22": 80.6, "C23": 40.4, "C33": 86.7, "C44": 29.2, "C55": 24.0, "C66": 27.7, "C15": 15.3, "C25": 3.5, "C35": 13.5, "C46": 8.8}, "density_g_per_cm3": 2.87, "hydrostatic_bulk_modulus_GPa": 46.5, "bulk_modulus_bounds_GPa": [46.5, 52.6], "shear_modulus_bounds_GPa": [22.0, 25.7], "universal_anisotropy_index": 0.97, "bulk_over_shear_modulus": 2.07, "young_moduli_along_x_y_z_GPa": [55.5, 47.3, 60.6], "linear_compressibilities_along_x_y_z_per_TPa": [9.09, 3.65, 8.79], "longitudinal_sound_speed_km_per_s": 5.33, "transverse_sound_speed_km_per_s": 2.89, "mean_sound_speed_km_per_s": 3.22, "debye_temperature_K": 415, "minimum_lattice_thermal_conductivity_W_per_m_K": 1.2}, "structure": {"cell": {"a": 11.636, "b": 7.111, "c": 13.756, "beta": 106.98}, "sites": [["Rb", "2a", 0, 0, 0], ["Rb", "4c", 0.1795, 0.145, 0.7873], ["Rb", "4c", 0.2019, 0.3383, 0.4112], ["Li", "4c", 0.0805, 0.5249, 0.5946], ["Li", "4c", 0.2084, 0.3115, 0.046], ["Li", "4c", 0.2254, 0.6758, 0.7678], ["B", "2b", 0, 0.1488, 0.5], ["B", "4c", 0.0053, 0.8547, 0.4093], ["B", "4c", 0.0127, 0.7161, 0.7654], ["B", "4c", 0.0485, 0.4173, 0.164], ["B", "4c", 0.1457, 0.5602, 0.9257], ["B", "4c", 0.1572, 0.9091, 0.3162], ["O", "2b", 0, 0.3376, 0.5], ["O", "2b", 0, 0.7477, 0.5], ["O", "4c", 0.0462, 0.0453, 0.5892], ["O", "4c", 0.0517, 0.5333, 0.2454], ["O", "4c", 0.0629, 0.4119, 0.9144], ["O", "4c", 0.0633, 0.75, 0.6813], ["O", "4c", 0.07, 0.8637, 0.2253], ["O", "4c", 0.1181, 0.7105, 0.8587], ["O", "4c", 0.1305, 0.8771, 0.4067], ["O", "4c", 0.1408, 0.3125, 0.1587], ["O", "4c", 0.2362, 0.4805, 0.6831], ["O", "4c", 0.2504, 0.0558, 0.0012]], "relaxed_in": "r²SCAN", "starting_structure": "a measured one from the Crystallography Open Database"}, "ground_state": {"method": "r²SCAN", "program": "dft", "energy_above_hull_meV_per_atom": 2, "magnetic_order": "none"}, "run_times": {"this_property": ["r²SCAN relaxation in a fixed cell for the elastic constants, 9 runs (44 atoms, 42 k-points): from 20 s (1 step) to 99 s (8 steps) on 16 vCPUs (AMD EPYC), summing to 9.7 min."]}}